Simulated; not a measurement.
{"material": "amorphous SiO₂/largely crystalline HfO₂ with an oxide layer of 50% B and 50% Sc, at 10.9×10¹⁴ cations/cm²", "family": "thinner and thicker dipole layers between amorphous silica and largely crystalline hafnia", "design": {"dopant": "Sc", "codopant": "B", "share": 50, "cations": 12}, "added_cations_1e14_per_cm2": {"B": 5.44, "Sc": 5.44}, "method": "Learned potentials made this structure. NEP89 quenched the two films, and PET-MAD relaxed them, and then, with every mass set to 25 u, melted the middle of the stack at 5000 K, held it at 3200 K for 4.5 ps, cooled it to 1400 K in 9 ps and then to 100 K, and relaxed it. r²SCAN at 500 eV (PAW, Γ point, dipole correction) then relaxed it for up to 12 steps, towards 0.12 eV/Å. Atoms tagged 0 stayed where the potentials put them, and those tagged 2 moved as one body. The undoped stacks' and crystalline oxides' values were calculated beforehand in the DFT code, with the same PAW files. A threshold shift is the vacuum step of a blank, which is the same stack with a layer of HfO₂, less this stack's. The blank's layer has as many cations as this one. What HSE06 adds to the blank is taken from a blank with eight. No cell was tested for whether bonds still join the silica to the hafnia.", "check_against_measurements": "At this dose the method failed its check. With La, Al and Y, mean shifts from the blank were 0.37 V off, where predicting no shift gives 0.29, though the three came out in the measured order. From the stack with no layer, which wasn't the check's zero, they were 0.20 V off. The measured values were interpolated or scaled from other doses, and the other elements and quantities are unchecked at this one. No measured shift was compared for B. Measured with Sc alone, in other stacks: −0.05 V for a whole film of its oxide, with fixed charge taken out (Adachi et al., ECS Transactions 11(4), 157, 2007).", "limits": "There is no silicon channel, gate metal or fixed charge, and the layer was put at the interface by hand. The potentials have no explicit long-range electrostatics. PET-MAD's energies favour large dipoles more than r²SCAN's do, so it probably exaggerates differences between layers. The slab's free faces can set its gap. The melt's height is fixed by an assumed volume for each oxide, which the added thickness mostly repeats.", "note": "This is one small glass. Its step scatters from glass to glass by 0.6 to 1.2 V, depending on the layer, so only the mean of many is a prediction. A state's shares are as the DFT code divides it among the atoms, and another division would give other shares.", "zero_of_the_shifts": "The blank only adds HfO₂ to HfO₂, which should shift nothing, yet its vacuum step lies 0.41 ± 0.05 V from that of the stack with no layer, for an unknown cause. So the zero of these shifts is unsure by about that much, and those from the blank were mostly more negative than the measured ones. This layer's mean shift is negative from the blank and positive from the stack with no layer, so the calculation doesn't show which way it moves a threshold.", "threshold_shift_of_all_cells_V": {"mean": -0.246, "standard_error": 0.081, "cells": 127, "mean_from_the_stack_with_no_layer": 0.161}, "r2SCAN": {"vacuum_step_hafnia_less_silica_eV": -1.128, "slab_gap_eV": 4.022, "highest_filled_state_shares": {"O": 0.94, "Si": 0.0, "Hf": 0.06, "B": 0.0, "Sc": 0.0}, "lowest_empty_state_shares": {"O": 0.34, "Si": 0.0, "Hf": 0.44, "B": 0.01, "Sc": 0.21}, "threshold_shift_V": -0.755, "largest_force_left_eV_per_angstrom": 0.059, "dopants": {"B": {"effective_coordination_number": 2.97, "oxygen_bond_angstrom": 1.373, "share_of_its_oxygens_on_Si": 0.18, "share_of_its_oxygens_on_Hf": 0.71}, "Sc": {"effective_coordination_number": 4.7, "oxygen_bond_angstrom": 2.074, "share_of_its_oxygens_on_Si": 0.29, "share_of_its_oxygens_on_Hf": 0.67}}, "Si_O_Si_bridges": 43, "oxygens_on_one_Si": 10, "O_O_bonds": 0}, "structure_from_the_learned_potentials": {"cell_angstrom": [10.5, 10.5, 30.0], "elements": "O O O Si O O O Si Si Si O O O O Si O O O O O O O O O O Si Si O O O Si Si O Si O O Si O O O Si Si Si O Si O O Si O O O O O O O O Si O Si O O Si Si O Si O Si Si O Si O O O Hf O O Hf O O Hf O O O Hf O O Hf Hf Hf O O Hf Hf O O O Hf Hf O O O O O O O Hf O Hf Hf Hf O O O O O O O Hf O O Hf O O Hf O Hf O O O Hf Hf O Hf O O O O O O O O Hf Hf O O O O B B B B Sc O Sc O B Sc Sc Sc O O B Sc O O O O O O O O O O O", "tags": "100111011010110110000010100110101110001000001010011100100010110000110111221221111112122221112211212222122111121212221111221121111111212112222121111111111111111111111111111111", "positions_angstrom": [[6.438, 9.805, 12.416], [8.244, 7.063, 5.248], [1.873, 1.411, 7.067], [10.184, 5.823, 13.582], [3.252, 5.605, 16.546], [2.551, 6.797, 10.302], [1.326, 9.439, 7.336], [6.792, 6.065, 10.883], [9.961, 2.867, 9.744], [7.905, 9.722, 8.543], [5.289, 3.959, 13.16], [9.821, 8.393, 6.526], [7.155, 7.593, 11.194], [0.31, 5.28, 14.938], [4.308, 3.884, 6.456], [2.823, 1.984, 11.992], [4.969, 3.543, 10.626], [9.495, 9.501, 8.873], [7.973, 9.884, 5.333], [5.726, 4.216, 5.733], [7.394, 2.097, 5.6], [3.8, 10.243, 7.561], [7.467, 0.499, 14.149], [7.485, 3.846, 7.65], [7.235, 5.748, 9.364], [7.238, 3.66, 6.037], [0.405, 1.994, 6.816], [0.682, 2.731, 10.793], [2.931, 4.478, 12.175], [1.698, 5.361, 7.803], [3.858, 6.75, 15.534], [2.68, 9.256, 8.184], [2.548, 3.896, 9.821], [3.09, 8.302, 10.817], [8.755, 2.674, 10.919], [7.784, 0.582, 7.663], [1.443, 4.853, 6.273], [3.001, 4.612, 5.762], [10.028, 4.691, 12.413], [8.394, 4.509, 5.258], [8.338, 4.94, 8.507], [3.43, 1.327, 7.457], [1.965, 6.646, 8.742], [0.536, 7.417, 8.799], [6.263, 8.946, 11.06], [4.382, 4.26, 8.06], [9.574, 4.396, 9.385], [0.031, 8.687, 7.929], [7.431, 8.528, 7.505], [2.474, 9.449, 9.801], [2.602, 7.168, 14.618], [4.707, 8.587, 10.785], [0.649, 3.451, 6.18], [0.347, 5.81, 5.469], [6.936, 9.777, 9.823], [4.195, 2.248, 6.369], [9.213, 5.822, 5.784], [9.158, 5.789, 7.411], [4.558, 4.578, 11.864], [9.852, 1.128, 5.936], [5.204, 6.341, 14.815], [2.15, 3.247, 11.273], [8.248, 0.815, 6.109], [3.086, 7.684, 8.124], [8.273, 8.459, 6.09], [10.147, 2.132, 8.212], [1.692, 8.073, 13.602], [4.0, 3.415, 9.346], [3.798, 1.894, 8.929], [8.66, 3.819, 12.11], [2.575, 8.552, 12.332], [5.216, 5.956, 11.329], [9.24, 0.927, 22.476], [5.317, 9.764, 23.177], [9.925, 1.576, 18.777], [4.043, 2.621, 24.375], [5.516, 6.084, 22.864], [9.881, 1.043, 15.59], [9.609, 7.778, 22.119], [4.232, 4.106, 20.148], [6.517, 3.565, 15.633], [8.956, 3.343, 16.672], [1.39, 0.565, 17.421], [2.936, 7.647, 24.121], [0.282, 2.18, 20.953], [1.148, 4.297, 22.682], [5.41, 2.551, 22.834], [7.87, 0.884, 24.012], [0.478, 6.293, 22.664], [8.93, 9.883, 20.641], [5.042, 5.986, 20.584], [7.946, 2.107, 15.204], [2.696, 4.3, 23.984], [3.497, 9.602, 24.569], [8.832, 3.552, 22.109], [7.319, 6.616, 21.807], [0.078, 2.495, 22.941], [1.223, 8.156, 19.428], [6.115, 8.033, 23.666], [6.965, 5.872, 24.362], [3.902, 4.204, 22.339], [6.43, 4.27, 22.457], [3.983, 1.167, 16.934], [8.83, 9.405, 23.975], [1.242, 8.242, 23.211], [0.044, 2.266, 17.019], [7.034, 0.823, 19.556], [5.137, 0.555, 20.218], [8.755, 1.692, 20.402], [8.091, 7.506, 23.536], [4.23, 8.2, 16.406], [9.239, 2.554, 24.494], [0.659, 5.943, 18.564], [1.565, 2.63, 24.546], [1.666, 6.056, 24.425], [1.22, 0.638, 23.006], [1.025, 9.792, 20.493], [8.058, 5.026, 20.672], [9.357, 7.885, 15.692], [7.83, 3.321, 19.639], [10.327, 9.734, 22.413], [3.97, 7.674, 22.463], [1.432, 8.597, 17.424], [3.21, 9.912, 17.725], [6.254, 10.441, 24.752], [8.066, 7.332, 17.537], [5.482, 9.332, 21.12], [5.209, 2.503, 20.744], [5.157, 4.056, 18.334], [5.162, 7.813, 19.807], [0.065, 9.661, 16.205], [7.402, 8.513, 19.308], [8.002, 4.198, 23.86], [3.258, 0.497, 19.448], [6.533, 0.823, 22.448], [1.456, 6.522, 20.689], [9.644, 7.978, 19.279], [6.764, 2.637, 24.342], [9.395, 5.93, 23.872], [3.92, 0.825, 22.498], [4.121, 5.912, 24.383], [7.128, 10.325, 17.793], [2.795, 1.02, 24.145], [7.025, 1.438, 16.835], [1.069, 9.254, 14.514], [10.041, 5.292, 20.68], [3.298, 8.258, 19.208], [5.52, 8.014, 16.935], [7.297, 9.845, 13.503], [4.044, 1.441, 15.594], [8.683, 8.817, 19.826], [1.405, 1.271, 19.66], [2.726, 3.26, 19.237], [3.552, 3.473, 17.21], [1.486, 3.607, 16.906], [0.534, 5.788, 19.903], [1.22, 5.524, 16.609], [7.194, 4.16, 17.543], [4.184, 2.216, 13.372], [8.65, 6.437, 13.906], [3.615, 2.736, 15.259], [8.656, 7.722, 14.502], [6.745, 5.105, 14.491], [7.981, 8.689, 13.854], [7.913, 5.773, 18.846], [8.937, 9.593, 17.433], [8.182, 3.312, 13.56], [5.209, 9.796, 18.468], [7.544, 4.98, 11.808], [6.643, 8.66, 16.513], [0.516, 7.102, 13.033], [4.456, 0.662, 14.584], [7.543, 5.846, 16.333], [5.721, 7.119, 17.944]]}, "structure_after_r2SCAN": {"cell_angstrom": [10.5, 10.5, 30.0], "elements": "O O O Si O O O Si Si Si O O O O Si O O O O O O O O O O Si Si O O O Si Si O Si O O Si O O O Si Si Si O Si O O Si O O O O O O O O Si O Si O O Si Si O Si O Si Si O Si O O O Hf O O Hf O O Hf O O O Hf O O Hf Hf Hf O O Hf Hf O O O Hf Hf O O O O O O O Hf O Hf Hf Hf O O O O O O O Hf O O Hf O O Hf O Hf O O O Hf Hf O Hf O O O O O O O O Hf Hf O O O O B B B B Sc O Sc O B Sc Sc Sc O O B Sc O O O O O O O O O O O", "tags": "100111011010110110000010100110101110001000001010011100100010110000110111221221111112122221112211212222122111121212221111221121111111212112222121111111111111111111111111111111", "positions_angstrom": [[6.385, 9.606, 12.39], [8.244, 7.063, 5.248], [1.873, 1.411, 7.067], [10.161, 5.593, 13.513], [3.229, 5.178, 16.398], [2.55, 6.727, 10.284], [1.326, 9.439, 7.336], [6.764, 5.915, 10.931], [9.957, 2.83, 9.728], [7.905, 9.722, 8.543], [5.265, 3.648, 13.138], [9.821, 8.393, 6.526], [7.151, 7.453, 11.17], [0.262, 5.004, 14.86], [4.308, 3.884, 6.456], [2.864, 1.854, 11.888], [4.969, 3.504, 10.603], [9.495, 9.501, 8.873], [7.973, 9.884, 5.333], [5.726, 4.216, 5.733], [7.394, 2.097, 5.6], [3.8, 10.243, 7.561], [7.476, 0.238, 14.071], [7.485, 3.846, 7.65], [7.198, 5.659, 9.393], [7.238, 3.66, 6.037], [0.405, 1.994, 6.816], [0.683, 2.653, 10.769], [2.906, 4.352, 12.191], [1.698, 5.361, 7.803], [3.842, 6.346, 15.422], [2.68, 9.256, 8.184], [2.535, 3.862, 9.822], [3.089, 8.223, 10.796], [8.737, 2.53, 10.843], [7.784, 0.582, 7.663], [1.443, 4.853, 6.273], [3.001, 4.612, 5.762], [9.995, 4.467, 12.353], [8.394, 4.509, 5.258], [8.338, 4.94, 8.507], [3.43, 1.327, 7.457], [1.965, 6.646, 8.742], [0.536, 7.417, 8.799], [6.257, 8.796, 11.008], [4.382, 4.26, 8.06], [9.556, 4.368, 9.4], [0.031, 8.687, 7.929], [7.431, 8.528, 7.505], [2.479, 9.408, 9.813], [2.638, 6.822, 14.472], [4.704, 8.456, 10.716], [0.649, 3.451, 6.18], [0.347, 5.81, 5.469], [6.94, 9.696, 9.828], [4.195, 2.248, 6.369], [9.213, 5.822, 5.784], [9.158, 5.789, 7.411], [4.54, 4.416, 11.921], [9.852, 1.128, 5.936], [5.212, 5.967, 14.734], [2.154, 3.148, 11.252], [8.248, 0.815, 6.109], [3.086, 7.684, 8.124], [8.273, 8.459, 6.09], [10.147, 2.132, 8.212], [1.707, 7.795, 13.549], [3.99, 3.414, 9.338], [3.798, 1.894, 8.929], [8.621, 3.61, 12.082], [2.564, 8.401, 12.315], [5.215, 5.828, 11.482], [9.188, 0.34, 22.397], [5.264, 9.177, 23.098], [9.873, 1.11, 18.713], [3.99, 2.034, 24.296], [5.463, 5.498, 22.786], [9.872, 0.659, 15.562], [9.557, 7.192, 22.026], [4.163, 3.532, 20.067], [6.497, 3.167, 15.585], [8.953, 2.948, 16.671], [1.345, 0.115, 17.393], [2.884, 7.06, 24.042], [0.247, 1.592, 20.89], [1.096, 3.71, 22.603], [5.357, 1.964, 22.755], [7.818, 0.298, 23.934], [0.426, 5.707, 22.585], [8.908, 9.342, 20.554], [5.004, 5.41, 20.492], [7.967, 1.776, 15.171], [2.644, 3.713, 23.905], [3.444, 9.015, 24.491], [8.785, 2.973, 22.023], [7.266, 6.041, 21.728], [0.025, 1.908, 22.862], [1.22, 7.606, 19.35], [6.063, 7.446, 23.587], [6.912, 5.285, 24.283], [3.85, 3.618, 22.26], [6.378, 3.683, 22.378], [3.92, 0.61, 16.759], [8.778, 8.819, 23.896], [1.189, 7.655, 23.133], [0.034, 1.853, 16.995], [6.995, 0.294, 19.482], [5.101, -0.02, 20.144], [8.707, 1.157, 20.328], [8.039, 6.919, 23.457], [4.212, 7.757, 16.34], [9.186, 1.967, 24.415], [0.66, 5.434, 18.478], [1.513, 2.043, 24.468], [1.614, 5.469, 24.346], [1.168, 0.052, 22.927], [0.992, 9.223, 20.419], [8.02, 4.477, 20.584], [9.308, 7.562, 15.616], [7.768, 2.792, 19.552], [10.275, 9.148, 22.334], [3.917, 7.088, 22.384], [1.398, 8.127, 17.368], [3.182, 9.412, 17.64], [6.201, 9.854, 24.673], [8.06, 6.86, 17.487], [5.423, 8.749, 21.037], [5.132, 1.93, 20.661], [5.091, 3.533, 18.252], [5.145, 7.24, 19.713], [0.037, 9.271, 16.193], [7.363, 8.007, 19.22], [7.95, 3.611, 23.781], [3.222, -0.046, 19.369], [6.481, 0.236, 22.369], [1.406, 5.961, 20.624], [9.609, 7.454, 19.158], [6.711, 2.05, 24.264], [9.342, 5.344, 23.793], [3.867, 0.238, 22.42], [4.069, 5.326, 24.304], [7.079, 9.872, 17.685], [2.743, 0.434, 24.066], [7.024, 1.007, 16.749], [1.092, 8.919, 14.528], [10.002, 4.705, 20.546], [3.283, 7.695, 19.126], [5.507, 7.529, 16.848], [7.263, 9.581, 13.452], [4.013, 0.946, 15.435], [8.653, 8.296, 19.724], [1.357, 0.704, 19.581], [2.659, 2.715, 19.127], [3.521, 2.996, 17.082], [1.483, 3.179, 16.755], [0.505, 5.238, 19.813], [1.213, 5.098, 16.515], [7.144, 3.708, 17.5], [4.262, 1.837, 13.25], [8.622, 6.183, 13.812], [3.662, 2.28, 15.151], [8.602, 7.443, 14.435], [6.759, 4.73, 14.448], [7.915, 8.417, 13.808], [7.847, 5.279, 18.788], [8.906, 9.183, 17.414], [8.169, 3.051, 13.525], [5.174, 9.291, 18.384], [7.5, 4.774, 11.807], [6.631, 8.181, 16.445], [0.516, 6.854, 12.961], [4.403, 0.205, 14.39], [7.579, 5.402, 16.256], [5.693, 6.604, 17.829]]}, "run_times": ["melt and quench of 2 cells with the learned potential PET-MAD, 64 runs (174 atoms): 3,039 to 5,379 s each on 4 vCPUs (AMD EPYC).", "r²SCAN relaxation, 127 runs (174 atoms): 98 to 826 s each on 16 vCPUs (AMD EPYC, Intel Xeon).", "HSE06 single point, 4 runs (174 atoms): 584 to 919 s each on 16 vCPUs (AMD EPYC, Intel Xeon)."]}